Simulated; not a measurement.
{"formula": "V3NiAu", "space_group": "I4mm", "property": "Mössbauer parameters", "of": {"nucleus": "197Au"}, "method": {"name": "r²SCAN", "program": "dft", "known_error": "Those of linear gold(I) were 11 to 38% too small, and those of square-planar gold(III) up to 1.9 mm/s off, most of all where the measured one is near zero. These runs use the DFT code's usual PAW data, as the ground state did."}, "notes": ["The hyperfine field rests on the calculated magnetic order, leaves out its orbital and dipolar parts, which can be as large, and isn't given as a value. It has hardly been tested at this nucleus, and may be several times off.", "Spin–orbit coupling is left out, which can move the gradients at and beside Au. In our tests it moved some heavy elements' by next to nothing, and Bi's in Bi₂Se₃ by over half.", "The gradients are those of the magnetic state, whose order, uneven filling of the orbitals or slight distortion can give a site a gradient or an asymmetry that the structure's symmetry forbids.", "The line was fitted to shifts from −1.47 to +2.45 mm/s, so one outside that range may be further off.", "The remaining notes are on the crystal's structure and ground state.", "r²SCAN can give a metal moments that are too large, or that the real one lacks, and can choose the wrong order."], "values": {"sites": {"Au": {"isomer_shift_mm_per_s": null, "quadrupole_splitting_mm_per_s": -1.23, "Vzz_1e21_V_per_m2": -11.6, "asymmetry": 0.03, "Vzz_axis": "along c (towards a neighbouring V)", "contact_hyperfine_field_T": null}}}, "structure": {"cell": {"a": 3.04, "c": 14.673}, "sites": [["V", "2a", 0, 0, 0], ["V", "2a", 0, 0, 0.1947], ["V", "2a", 0, 0, 0.5945], ["Ni", "2a", 0, 0, 0.7769], ["Au", "2a", 0, 0, 0.3871]], "relaxed_in": "r²SCAN", "starting_structure": "a calculated one from the Open Quantum Materials Database"}, "ground_state": {"method": "r²SCAN", "program": "dft", "energy_above_hull_meV_per_atom": 45, "magnetic_order": "antiferromagnetic", "kind_of_order_is_decided_in_this_method": false}, "notes_on_the_results": {"notes": ["The parameters are for atoms at rest. Velocities are for the γ ray of 77.3 keV. The splitting has the sign of eQVzz, for the ground level's tabulated quadrupole moment Q of +547 mb (Stone, IAEA, INDC(NDS)-0833, 2021).", "At Au the isomer shift comes out as +3.95 mm/s.", "At Au the calculation gives a contact hyperfine field of size 1.0 T.", "By Löwdin's projections in the DFT code, Au's d orbitals hold 9.61 electrons, and dxy + dx²−y² − (dxz + dyz)/2 − dz² is +0.05, with z along the axis of Vzz. These counts move charge from anions to cations, so they compare only between sites with like neighbours, and to about 0.03 electron. A positive imbalance makes Vzz more positive, but uneven p orbitals, which aren't counted, often outweigh it.", "The isomer shift is against a source in Pt, from the density at the nucleus by a straight line that is fitted to the measured shifts of 12 sites. It misses those by nearly a fifth of their range, so the shift isn't given as a value."]}, "run_times": {"this_property": ["r²SCAN single point with electric field gradients (10 atoms, 2,940 k-points, spin-polarised): 3.5 min on 16 vCPUs (Intel Xeon).", "r²SCAN single point with electric field gradients on a coarser k-mesh as a check (10 atoms, 1,350 k-points, spin-polarised): 2.2 min on 16 vCPUs (Intel Xeon).", "r²SCAN single point (10 atoms, 800 k-points, spin-polarised): 84 s on 16 vCPUs (AMD EPYC).", "Together these used 1.9 vCPU-hours."]}}